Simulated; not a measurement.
{"formula": "CaGa2S4", "space_group": "Fddd", "property": "point defect", "of": {"defect": "Li on Ca's site", "site": ["Ca", "8b", 0.125, 0.125, 0.625]}, "method": {"name": "DD-RSH-CAM supercell at one k-point, with the atoms held where r²SCAN left them after a search in PBEsol, and corrected for its size", "program": "VASP 6.6.1, with our DFT code for the band gap and the permittivities, and pydefect 0.10.1 for the correction", "known_error": "Four deep acceptors' levels were 0.4 to 1.2 eV deeper than measured."}, "notes": ["VASP then ran DD-RSH-CAM on four of the defect's structures and on the perfect cell, with the atoms held. Those are the states that were stable in r²SCAN or might become so, and the hybrid hasn't tested any other charge. The valence-band top is the perfect cell's highest level, moved by r²SCAN's step from its k-point to the true top, and the gap of 4.7 eV is DD-RSH-CAM's by our DFT code. DD-RSH-CAM's share of exact exchange falls from 100% at short range to 19% at long range, which is the inverse of the crystal's electronic permittivity, and is half way between at 0.4 Å.", "This Li has no valence electron left to give once the defect's charge is −1, so at +1 the further holes are on the host's atoms. Only the nearest neighbours are listed, so longer bonds may be left out.", "The remaining notes are on the crystal's structure and ground state.", "The gap in r²SCAN is typically 20 to 30% too narrow, by our tests."], "caution": "Some of these results are doubtful; see the notes after them.", "structure": {"origin_choice": 2, "cell": {"a": 12.15, "b": 20.129, "c": 20.23}, "sites": [["Ca", "8a", 0.125, 0.125, 0.125], ["Ca", "8b", 0.125, 0.125, 0.625], ["Ca", "16g", 0.125, 0.125, 0.3728], ["Ga", "32h", 0.0861, 0.3043, 0.2498], ["Ga", "32h", 0.1243, 0.2617, 0.7507], ["S", "32h", 0.0008, 0.3439, 0.4986], ["S", "32h", 0.0015, 0.2502, 0.6653], ["S", "32h", 0.0014, 0.0002, 0.9147], ["S", "32h", 0.0158, 0.0814, 0.7512]], "relaxed_in": "r²SCAN", "starting_structure": "a calculated one from the Materials Project"}, "values": {"host_band_gap_eV": 4.7, "stable_charges": [1, 0, -1], "further_charges_may_be_stable": true, "transition_levels": [{"charges": "+1/0", "above_valence_band_eV": 0.5, "below_conduction_band_eV": 4.19}, {"charges": "0/-1", "above_valence_band_eV": 0.62, "below_conduction_band_eV": 4.07}]}, "ground_state": {"method": "r²SCAN", "program": "our DFT code", "energy_above_hull_meV_per_atom": 0, "magnetic_order": "none"}, "notes_on_the_results": {"notes": ["Charges from +3 to −1 were calculated, in a supercell of 56 atoms whose images lie 11.8 Å apart. There, at one mean-value k-point, away from Γ, VASP relaxed 19 defect structures with PBEsol, and then, with r²SCAN, the best at each charge that the defect held. A relaxation stops, often at its first step in the second functional, once it is predicted to gain under 4 meV more in the first or 8 meV in the second, and that gain is counted. One that runs out of steps may have up to 50 meV left. The size correction (after Kumagai and Oba) uses a static permittivity of 8.9 to 11.3 by axis. Of three sites it is on the one that is lowest at a charge of −1, by 0.00 and 0.02 eV in PBEsol. Its other charges were started only there, and on another site its levels may differ.", "As the Fermi level rises through the gap, the defect's charge goes from +1 to 0, then −1. (+1/0) lies 0.50 eV above the valence-band top and 4.19 eV below the conduction-band bottom. (0/−1) lies 0.62 eV above the valence-band top and 4.07 eV below the conduction-band bottom.", "Counting from the valence-band top, the study from r²SCAN's energies, in HSE06's gap of 4.0 eV, has (0/−1) at 0.58 eV. That puts (0/−1) 3.37 eV below HSE06's conduction-band bottom. That study's energy at a charge of 0 isn't plain r²SCAN's, whose self-interaction tends to spread a carrier. The trapped hole's energy is taken from its orbital, as calculated in the same structure without that carrier.", "At a charge of −1, it has 4 S at 2.74 to 2.77 Å, where Ca had 8 S at 3.01 to 3.04 Å (of which 4 S are now 3.42 to 3.55 Å away), and lies 0.7 Å off the site. At a charge of 0, with one unpaired electron and 62% of the atoms' spin on one S, it has 4 S at 2.63 to 2.77 Å, where Ca had 8 S at 3.01 to 3.04 Å (of which 4 S are now 3.38 to 3.88 Å away), and lies 0.9 Å off the site. At a charge of +1, it has 5 S at 2.56 to 3.16 Å, where Ca had 8 S at 3.01 to 3.04 Å (of which 3 S are now 3.37 to 3.72 Å away), and lies 0.6 Å off the site, and one S atom has moved 1.1 Å towards the defect's site, and two S have formed a bond of 2.13 Å.", "With self-interaction taken out, the study in r²SCAN traps a hole 0.58 eV from the valence-band top, at a charge of 0. Methods can differ by half an eV or more on such a carrier, even on one structure.", "No starting structure put a second hole into the first one's distortion, so a state with two may lie lower than any here, which would deepen its level or add one.", "The charge 0 is stable by only 0.06 eV, which is within this method's error, so it may not be stable at all."]}, "run_times": {"this_property": ["Our DFT code, r²SCAN DFPT permittivity and Born charges with their ground state (56 atoms, 2×2×2 k-mesh, further k-points of its own for the field's response): 92 s on 16 vCPUs (AMD EPYC).", "Our DFT code, RPA@r²SCAN dielectric matrix at one q-point with its ground state (56 atoms, 1 k-point, 5,160 empty bands, 100 eV screening cutoff): 10 min on 16 vCPUs (AMD EPYC).", "Our DFT code, DD-RSH-CAM single point (56 atoms, 4 k-points): 2.8 min on 32 vCPUs (AMD EPYC).", "Our DFT code, DD-RSH-CAM's screened stand-in single point with band energies (56 atoms, 4 k-points, bands at 4 k-points): 8.0 min on 32 vCPUs (AMD EPYC).", "Our DFT code, r²SCAN single point (56 atoms, 2×2×2 k-mesh): 32 s on 4 vCPUs (AMD EPYC).", "Our DFT code, HSE06 single point with band energies (56 atoms, 4 k-points, bands at 4 k-points): 9.2 min on 32 vCPUs (AMD EPYC).", "Our DFT code, r²SCAN single point with band energies (56 atoms, 3×3×3 k-mesh, bands at 4 k-points): 23 s on 16 vCPUs (AMD EPYC).", "Our DFT code, r²SCAN DFPT Γ-point phonons, permittivity and Born charges with their ground state (56 atoms, 2×2×2 k-mesh, further k-points of its own for the field's response): 4.0 min on 16 vCPUs (AMD EPYC).", "pydefect, finite-size charge corrections, 31 runs: 2 to 3 s each on 4 vCPUs, summing to 69 s.", "Its runs, timed or not, include those on the perfect crystal, and the semilocal search for the defect's structures."]}}